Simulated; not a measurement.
{"formula": "TlCuZrS3", "space_group": "Cmcm", "property": "band gap", "method": {"name": "HSE06, without phonons or spin–orbit coupling, but for the values that name the coupling", "program": "dft", "known_error": "In our tests on nine compounds of Cu with an early transition metal, HSE06 was usually too wide, by 0.3 eV on average, and in two such oxides of Ag it was within 0.25."}, "notes": ["The change that spin–orbit coupling makes to the gap is from HSE06 made self-consistent with it.", "Coordinates of k are in the reciprocal axes of the conventional cell."], "structure": {"cell": {"a": 3.732, "b": 14.228, "c": 9.809}, "sites": [["Tl", "4c", 0, 0.2567, 0.25], ["Cu", "4c", 0, 0.5375, 0.25], ["Zr", "4a", 0, 0, 0], ["S", "4c", 0, 0.9394, 0.25], ["S", "8f", 0, 0.3787, 0.5519]], "relaxed_in": "r²SCAN", "starting_structure": "a calculated one from the Materials Project"}, "values": {"band_gap_eV": 1.55, "gap_type": "indirect, but nearly direct", "valence_top_at": "zone-boundary point k = (0, 1, 0)", "conduction_bottom_at": "Γ", "least_direct_gap_eV": 1.57, "least_direct_gap_at": "Γ", "band_gap_with_spin_orbit_eV": 1.54, "least_direct_gap_with_spin_orbit_eV": 1.56}, "ground_state": {"method": "r²SCAN", "program": "dft", "energy_above_hull_meV_per_atom": 0, "band_gap_eV": 0.89, "band_gap_with_spin_orbit_eV": 0.88, "magnetic_order": "none"}, "run_times": {"this_property": ["HSE06 single point with band energies (12 atoms, 81 k-points, bands at 6 k-points): 37 s on 16 vCPUs (AMD EPYC).", "HSE06 single point (12 atoms, 20 k-points): 9 s on 16 vCPUs (AMD EPYC).", "HSE06+SOC single point (12 atoms, 20 k-points): 77 s on 16 vCPUs (AMD EPYC).", "Together these used 33 vCPU-minutes."]}}